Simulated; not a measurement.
{"formula": "Cs3RbTl2Br6", "space_group": "C2/m", "property": "orbital make-up of the electronic states", "method": {"name": "r²SCAN+rVV10, with Löwdin's projections of the states", "program": "our DFT code", "known_error": "In our tests on 61 crystals, our DFT code and VASP agreed within 0.05 eV on a centre and 1 point on a share nine times in ten, but another choice of orbitals often changes a share by 10 to 60% of itself, and typically moves a centre by 0.1 eV, or by 0.3 for an early metal's d and 0.7 for a metal's p."}, "notes": ["Our DFT code projects the states on free atoms' orbitals, made orthogonal by Löwdin's method, and our own script averages over energy, so counts and shares are approximate.", "A shell's centre is the mean energy of the middle 80% of its filled states, over all its element's atoms, and its marks are the means around their 10% and 90% points. Its count includes its share of the bonds, so a formally empty shell has one too.", "Energies are from the valence-band top, and states are counted down to −17 eV. A shell may have gaps between its marks, so its centre is a mean and needn't be a level. Weight in a distant band can pull a mark far out, and the centre too.", "The shares of the highest filled and the lowest empty state are means over any states that are degenerate with them. Those within 0.3 eV can differ, since a flatter band nearby can outweigh that state.", "The rest of the states lies in shells that aren't named, such as most elements' outer s, or in no orbital, as between the atoms. Most metals' empty p shells aren't projected on, so their neighbours' counts and shares take in part of that weight.", "The empty d shell of Cs isn't projected on, so the other atoms' shares take in part of that weight.", "These states are calculated without spin–orbit coupling, which would split Br 4p, Cs 5p, Rb 4p and Tl 6p.", "The remaining notes are on the crystal's structure and ground state.", "Without spin–orbit coupling, the gap in r²SCAN+rVV10 of a halide of Tl or Pb is typically about 10% too narrow.", "With spin–orbit coupling a gap in r²SCAN+rVV10 is usually too narrow, so it needn't be nearer the real one than the gap without."], "values": {"filled_shells": {"Cs 5p": {"electrons_per_atom": 6.0, "centre_eV": -7.02, "lower_mark_eV": -7.1, "upper_mark_eV": -6.9}, "Rb 4p": {"electrons_per_atom": 6.0, "centre_eV": -9.34, "lower_mark_eV": -9.4, "upper_mark_eV": -9.3}, "Tl 6s": {"electrons_per_atom": 2.0, "centre_eV": -3.26, "lower_mark_eV": -4.0, "upper_mark_eV": -0.1}, "Tl 6p": {"electrons_per_atom": 0.8, "centre_eV": null, "lower_mark_eV": null, "upper_mark_eV": -1.2}, "Br 4p": {"electrons_per_atom": 5.6, "centre_eV": -1.12, "lower_mark_eV": -1.9, "upper_mark_eV": -0.6}}, "shares_within_0.3_eV_of_the_valence_band_top_percent": {"Br 4p": 73, "Tl 6s": 24, "the rest": 3}, "shares_within_0.3_eV_of_the_conduction_band_bottom_percent": {"Tl 6p": 61, "Br 4p": 5, "the rest": 34}, "shares_of_the_highest_filled_state_percent": {"Br 4p": 72, "Tl 6s": 25, "the rest": 2}, "shares_of_the_lowest_empty_state_percent": {"Tl 6p": 56, "Br 4p": 4, "the rest": 39}}, "structure": {"cell": {"a": 8.493, "b": 14.714, "c": 8.515, "beta": 109.43}, "sites": [["Cs", "2a", 0, 0, 0], ["Cs", "4g", 0, 0.3339, 0], ["Rb", "2d", 0, 0.5, 0.5], ["Tl", "4h", 0, 0.1669, 0.5], ["Br", "4i", 0.238, 0, 0.7278], ["Br", "8j", 0.2452, 0.3311, 0.7286]], "relaxed_in": "r²SCAN+rVV10", "starting_structure": "a calculated one from the Alexandria database"}, "ground_state": {"method": "r²SCAN+rVV10", "program": "our DFT code", "energy_above_hull_meV_per_atom": 40, "magnetic_order": "none"}, "notes_on_the_results": {"notes": ["Part of Tl 6p lies far down, among the s bands, which pull its lower mark down to −13.4 eV, and can pull its centre too, which comes out at −3.16 eV, so neither is given as a value.", "The highest energy at which Cs 5p holds most of the states is −6.90 eV, and the next band begins 2.85 eV above that. The highest energy at which Rb 4p holds most of the states is −9.30 eV, and the next band begins 2.10 eV above that."]}, "run_times": {"this_property": ["Our DFT code, r²SCAN+rVV10 single point with density of states (12 atoms, 48 k-points, 448-point k-mesh for the density of states): 42 s on 16 vCPUs (Intel Xeon)."]}}